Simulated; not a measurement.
{"material": "amorphous SiO₂/largely crystalline HfO₂ with an oxide layer of 75% Zr and 25% Ta", "family": "dipole layers between amorphous silica and largely crystalline hafnia", "design": {"dopant": "Zr", "codopant": "Ta", "share": 25}, "added_cations_1e14_per_cm2": {"Ta": 1.81, "Zr": 5.44}, "method": "Learned potentials made this structure. NEP89 quenched the two films, and PET-MAD relaxed them, and then, with every mass set to 25 u, melted the middle of the stack at 5000 K, held it at 3200 K for 4.5 ps, cooled it to 1400 K in 9 ps and then to 100 K, and relaxed it. r²SCAN at 500 eV (PAW, Γ point, dipole correction) then relaxed it for up to 12 steps, towards 0.12 eV/Å. Atoms tagged 0 stayed where the potentials put them, and those tagged 2 moved as one body. The undoped stacks' and crystalline oxides' values were calculated beforehand in the DFT code, with the same PAW files. A threshold shift is the vacuum step of a blank, which is the same stack with a layer of HfO₂, less this stack's.", "check_against_measurements": "This method missed its check: for six elements, differences between mean shifts were 0.32 V off, where 0.25 was allowed and predicting no change gives 0.44. That supports a large change's direction, and not its size. The other quantities are unchecked. No measured shift was compared for Zr.", "limits": "There is no silicon channel, gate metal or fixed charge, and the layer was put at the interface by hand. The potentials have no explicit long-range electrostatics. PET-MAD's energies favour large dipoles more than r²SCAN's do, so it probably exaggerates differences between layers. The slab's free faces can set its gap. The melt's height is fixed by an assumed volume for each oxide, which the added thickness mostly repeats.", "note": "This is one small glass. Its step scatters from glass to glass by 0.6 to 1.2 V, depending on the layer, so only the mean of many is a prediction. A state's shares are as the DFT code divides it among the atoms, and another division would give other shares.", "zero_of_the_shifts": "The blank only adds HfO₂ to HfO₂, which should shift nothing, yet its vacuum step lies 0.26 ± 0.05 V from that of the stack with no layer, for an unknown cause. So the zero of these shifts is unsure by about that much, and those from the blank were mostly more negative than the measured ones. This layer's mean shift is negative from the blank and positive from the stack with no layer, so the calculation doesn't show which way it moves a threshold.", "threshold_shift_of_all_cells_V": {"mean": -0.126, "standard_error": 0.059, "cells": 127, "mean_from_the_stack_with_no_layer": 0.139}, "r2SCAN": {"vacuum_step_hafnia_less_silica_eV": -2.377, "slab_gap_eV": 4.3, "highest_filled_state_shares": {"Si": 0.02, "O": 0.96, "Hf": 0.0, "Zr": 0.01, "Ta": 0.0}, "lowest_empty_state_shares": {"Si": 0.0, "O": 0.35, "Hf": 0.2, "Zr": 0.26, "Ta": 0.19}, "threshold_shift_V": 0.683, "largest_force_left_eV_per_angstrom": 0.117, "dopants": {"Ta": {"effective_coordination_number": 4.7, "oxygen_bond_angstrom": 1.925, "share_of_its_oxygens_on_Si": 0.0, "share_of_its_oxygens_on_Hf": 0.33}, "Zr": {"effective_coordination_number": 4.81, "oxygen_bond_angstrom": 2.056, "share_of_its_oxygens_on_Si": 0.42, "share_of_its_oxygens_on_Hf": 0.38}}, "Si_O_Si_bridges": 43, "oxygens_on_one_Si": 10, "O_O_bonds": 0}, "structure_from_the_learned_potentials": {"cell_angstrom": [10.5, 10.5, 29.0], "elements": "Si O O O O O Si O O O O O Si Si O Si O O O Si O O O Si O Si Si Si O O Si Si O Si Si Si O O O Si Si O Si O O Si O O O O O Si O Si O O O O Si O Si O Si O O O O O O O O O O O O O O O Hf Hf O O O O O Hf Hf Hf Hf O O O O O O O Hf O Hf Hf O Hf O Hf Hf O O O O O Hf O O O O O O Hf O O O Hf O O Hf Hf O Hf O O Hf O Hf Hf O Hf O O O O O O Hf Hf O O O O Zr Zr O O O Ta O Zr O O O Zr Zr O O O Zr O Ta O O", "tags": "1101111100111111100001001000011101100010000010000010101010100010111001111112221212212121112122112122222122211121121221121211111222122122111222111111111111111111111111111", "positions_angstrom": [[10.149, 2.095, 11.574], [1.256, 5.637, 12.534], [5.498, 1.942, 7.613], [5.132, 8.174, 11.848], [8.84, 1.29, 12.191], [3.583, 7.93, 9.742], [2.545, 6.817, 9.227], [2.855, 2.418, 14.146], [8.62, 5.064, 6.513], [3.021, 6.167, 7.819], [3.532, 2.326, 16.603], [6.435, 6.2, 11.097], [4.932, 8.61, 10.301], [8.568, 0.984, 13.81], [4.058, 5.831, 12.438], [10.211, 5.076, 12.489], [9.147, 6.008, 11.651], [2.45, 4.68, 5.61], [6.457, 4.384, 7.842], [3.416, 8.642, 6.074], [3.221, 0.674, 7.253], [8.149, 5.686, 9.177], [1.993, 8.897, 6.87], [6.089, 3.212, 6.791], [0.142, 8.867, 16.855], [8.752, 9.887, 7.135], [2.376, 6.126, 6.305], [6.188, 8.374, 7.625], [5.011, 3.895, 5.787], [3.808, 1.88, 9.724], [2.664, 5.187, 11.832], [4.45, 1.074, 10.975], [9.232, 0.253, 5.836], [7.851, 5.457, 10.778], [3.084, 1.364, 15.353], [0.744, 7.982, 7.397], [3.233, 3.182, 7.606], [9.786, 8.64, 7.308], [1.107, 7.538, 8.93], [7.53, 5.58, 7.629], [8.826, 3.444, 6.414], [0.48, 1.343, 7.453], [0.002, 1.269, 5.894], [3.533, 9.895, 5.044], [2.501, 5.62, 10.286], [3.462, 3.5, 6.006], [7.404, 2.807, 5.943], [4.726, 8.61, 7.007], [8.807, 0.345, 8.455], [3.287, 2.171, 5.1], [6.558, 1.88, 16.48], [3.953, 1.818, 8.155], [0.898, 1.647, 12.489], [2.821, 0.724, 5.647], [2.749, 3.567, 11.875], [9.991, 2.781, 5.487], [5.68, 1.813, 11.657], [9.069, 2.975, 7.956], [5.493, 6.661, 12.334], [6.768, 6.92, 7.207], [9.789, 1.638, 8.514], [0.836, 6.633, 6.467], [2.422, 2.17, 12.625], [7.237, 9.408, 6.961], [4.834, 10.194, 10.298], [10.326, 1.736, 10.016], [10.174, 3.693, 11.637], [3.229, 7.18, 5.393], [1.272, 0.677, 5.133], [9.787, 4.769, 14.012], [7.51, 3.993, 11.428], [6.132, 8.356, 9.236], [1.281, 3.654, 18.367], [8.91, 5.487, 20.26], [8.944, 1.904, 20.221], [10.044, 5.426, 23.907], [1.987, 5.432, 23.946], [7.555, 3.684, 22.138], [2.516, 2.016, 18.66], [0.839, 0.177, 23.527], [1.164, 0.374, 18.254], [10.081, 3.676, 21.95], [1.988, 8.926, 23.946], [6.338, 3.83, 18.094], [4.788, 5.438, 23.888], [10.276, 0.24, 19.858], [3.419, 8.931, 22.412], [10.294, 3.622, 19.845], [2.349, 5.36, 18.782], [3.672, 8.824, 20.186], [4.79, 1.938, 23.89], [3.791, 3.835, 18.423], [10.081, 7.178, 21.95], [4.83, 7.183, 21.929], [0.996, 1.93, 20.143], [7.53, 8.95, 16.312], [8.672, 5.434, 22.434], [3.654, 0.245, 18.493], [8.671, 1.934, 22.434], [0.839, 7.179, 23.529], [7.557, 7.186, 22.139], [6.08, 0.186, 23.522], [4.789, 8.936, 23.886], [2.35, 9.103, 18.561], [0.84, 3.678, 23.529], [2.301, 0.178, 22.128], [4.829, 3.681, 21.933], [4.312, 0.359, 15.107], [0.918, 5.417, 20.173], [6.231, 5.453, 20.045], [6.081, 3.685, 23.521], [8.825, 3.72, 18.387], [6.23, 8.872, 19.984], [7.229, 5.436, 23.951], [3.75, 2.019, 20.294], [2.303, 3.681, 22.131], [10.044, 8.934, 23.906], [7.674, 8.863, 18.456], [6.266, 1.892, 19.749], [1.99, 1.928, 23.946], [6.376, 6.624, 13.692], [6.081, 7.186, 23.518], [6.479, 7.136, 18.09], [8.946, 0.15, 18.235], [5.085, 7.17, 19.781], [7.673, 5.449, 18.562], [0.883, 8.959, 19.997], [3.42, 1.931, 22.414], [7.231, 1.937, 23.956], [7.553, 0.188, 22.14], [5.168, 3.669, 19.856], [7.228, 8.937, 23.952], [3.419, 5.433, 22.414], [5.147, 0.145, 19.788], [2.3, 7.181, 22.127], [8.671, 8.937, 22.432], [8.893, 8.887, 20.215], [1.241, 7.053, 18.238], [4.506, 5.514, 16.111], [4.828, 0.184, 21.933], [10.048, 1.928, 23.902], [10.079, 0.174, 21.947], [10.292, 7.188, 19.831], [7.718, 1.932, 18.199], [5.227, 8.19, 15.527], [6.351, 10.435, 18.037], [10.465, 5.193, 16.681], [9.184, 7.184, 15.185], [9.18, 3.976, 15.74], [7.141, 7.075, 15.483], [9.635, 0.089, 14.545], [8.369, 2.577, 14.226], [9.032, 7.113, 18.179], [3.699, 7.295, 16.18], [7.589, 5.194, 16.298], [6.109, 10.442, 15.807], [3.267, 0.924, 12.047], [7.046, 0.436, 14.028], [5.669, 3.554, 14.372], [10.397, 0.303, 16.387], [5.18, 3.614, 16.313], [3.674, 5.515, 20.316], [9.401, 2.105, 16.614], [1.647, 0.761, 15.67], [6.746, 2.893, 12.876], [3.75, 6.989, 18.166], [0.187, 7.05, 16.284], [2.945, 8.927, 16.696], [1.924, 6.869, 15.456]]}, "structure_after_r2SCAN": {"cell_angstrom": [10.5, 10.5, 29.0], "elements": "Si O O O O O Si O O O O O Si Si O Si O O O Si O O O Si O Si Si Si O O Si Si O Si Si Si O O O Si Si O Si O O Si O O O O O Si O Si O O O O Si O Si O Si O O O O O O O O O O O O O O O Hf Hf O O O O O Hf Hf Hf Hf O O O O O O O Hf O Hf Hf O Hf O Hf Hf O O O O O Hf O O O O O O Hf O O O Hf O O Hf Hf O Hf O O Hf O Hf Hf O Hf O O O O O O Hf Hf O O O O Zr Zr O O O Ta O Zr O O O Zr Zr O O O Zr O Ta O O", "tags": "1101111100111111100001001000011101100010000010000010101010100010111001111112221212212121112122112122222122211121121221121211111222122122111222111111111111111111111111111", "positions_angstrom": [[10.112, 2.211, 11.538], [1.227, 5.73, 12.488], [5.498, 1.942, 7.613], [5.113, 8.219, 11.835], [8.786, 1.434, 12.15], [3.583, 7.978, 9.712], [2.552, 6.853, 9.207], [2.826, 2.543, 14.108], [8.62, 5.064, 6.513], [3.021, 6.167, 7.819], [3.496, 2.466, 16.556], [6.378, 6.228, 11.06], [4.919, 8.663, 10.286], [8.53, 1.129, 13.764], [4.022, 5.89, 12.45], [10.179, 5.182, 12.428], [9.086, 6.108, 11.628], [2.45, 4.68, 5.61], [6.457, 4.384, 7.842], [3.416, 8.642, 6.074], [3.221, 0.674, 7.253], [8.144, 5.715, 9.168], [1.993, 8.897, 6.87], [6.089, 3.212, 6.791], [0.133, 9.024, 16.797], [8.752, 9.887, 7.135], [2.376, 6.126, 6.305], [6.188, 8.374, 7.625], [5.011, 3.895, 5.787], [3.771, 1.904, 9.718], [2.638, 5.257, 11.811], [4.38, 1.121, 10.987], [9.232, 0.253, 5.836], [7.813, 5.519, 10.754], [3.048, 1.494, 15.314], [0.744, 7.982, 7.397], [3.233, 3.182, 7.606], [9.786, 8.64, 7.308], [1.106, 7.556, 8.932], [7.53, 5.58, 7.629], [8.826, 3.444, 6.414], [0.48, 1.343, 7.453], [0.002, 1.269, 5.894], [3.533, 9.895, 5.044], [2.516, 5.67, 10.272], [3.462, 3.5, 6.006], [7.404, 2.807, 5.943], [4.726, 8.61, 7.007], [8.807, 0.345, 8.455], [3.287, 2.171, 5.1], [6.525, 2.033, 16.427], [3.953, 1.818, 8.155], [0.823, 1.794, 12.518], [2.821, 0.724, 5.647], [2.709, 3.64, 11.834], [9.991, 2.781, 5.487], [5.576, 1.901, 11.69], [9.069, 2.975, 7.956], [5.456, 6.705, 12.303], [6.768, 6.92, 7.207], [9.789, 1.638, 8.514], [0.836, 6.633, 6.467], [2.365, 2.264, 12.599], [7.237, 9.408, 6.961], [4.812, 10.243, 10.34], [10.328, 1.77, 10.014], [10.145, 3.812, 11.552], [3.229, 7.18, 5.393], [1.272, 0.677, 5.133], [9.755, 4.883, 13.952], [7.482, 4.056, 11.41], [6.132, 8.413, 9.239], [1.234, 3.822, 18.301], [8.855, 5.671, 20.178], [8.89, 2.072, 20.143], [9.987, 5.601, 23.824], [1.93, 5.607, 23.863], [7.498, 3.859, 22.055], [2.464, 2.181, 18.586], [0.782, 0.352, 23.444], [1.111, 0.547, 18.197], [10.024, 3.851, 21.867], [1.931, 9.1, 23.863], [6.304, 3.99, 18.04], [4.731, 5.613, 23.805], [10.223, 0.409, 19.781], [3.362, 9.106, 22.329], [10.255, 3.796, 19.764], [2.302, 5.528, 18.697], [3.617, 8.991, 20.103], [4.733, 2.112, 23.807], [3.748, 4.005, 18.344], [10.024, 7.353, 21.867], [4.773, 7.358, 21.847], [0.941, 2.101, 20.074], [7.492, 9.11, 16.247], [8.615, 5.609, 22.351], [3.596, 0.411, 18.425], [8.614, 2.109, 22.351], [0.782, 7.354, 23.446], [7.5, 7.361, 22.056], [6.023, 0.361, 23.439], [4.732, 9.11, 23.803], [2.291, 9.27, 18.473], [0.783, 3.852, 23.446], [2.244, 0.353, 22.045], [4.772, 3.856, 21.85], [4.268, 0.483, 15.063], [0.873, 5.588, 20.093], [6.174, 5.623, 19.973], [6.024, 3.86, 23.438], [8.785, 3.892, 18.318], [6.175, 9.039, 19.92], [7.172, 5.611, 23.868], [3.692, 2.196, 20.216], [2.246, 3.856, 22.048], [9.987, 9.109, 23.823], [7.616, 9.032, 18.385], [6.205, 2.055, 19.673], [1.933, 2.102, 23.863], [6.355, 6.672, 13.654], [6.024, 7.36, 23.436], [6.436, 7.307, 18.03], [8.895, 0.311, 18.159], [5.032, 7.34, 19.698], [7.616, 5.615, 18.491], [0.829, 9.126, 19.916], [3.363, 2.105, 22.331], [7.174, 2.112, 23.873], [7.496, 0.362, 22.057], [5.112, 3.838, 19.778], [7.171, 9.112, 23.869], [3.362, 5.608, 22.331], [5.09, 0.305, 19.708], [2.243, 7.356, 22.044], [8.614, 9.111, 22.35], [8.837, 9.053, 20.134], [1.194, 7.219, 18.177], [4.453, 5.669, 16.074], [4.771, 0.359, 21.85], [9.991, 2.103, 23.82], [10.022, 0.349, 21.864], [10.245, 7.356, 19.748], [7.672, 2.107, 18.139], [5.208, 8.33, 15.437], [6.292, 10.589, 17.972], [10.426, 5.354, 16.622], [9.157, 7.341, 15.108], [9.15, 4.129, 15.684], [7.117, 7.219, 15.408], [9.579, 0.227, 14.511], [8.327, 2.71, 14.202], [9.002, 7.276, 18.083], [3.667, 7.456, 16.089], [7.544, 5.356, 16.241], [6.077, 10.593, 15.742], [3.168, 0.985, 12.033], [6.999, 0.596, 13.968], [5.609, 3.672, 14.336], [10.351, 0.456, 16.339], [5.131, 3.777, 16.259], [3.612, 5.691, 20.233], [9.378, 2.268, 16.562], [1.614, 0.897, 15.639], [6.687, 2.984, 12.844], [3.71, 7.155, 18.08], [0.143, 7.207, 16.226], [2.931, 9.083, 16.625], [1.881, 7.022, 15.399]]}, "run_times": ["melt and quench of 2 cells with the learned potential PET-MAD, 64 runs (169 atoms): 3,575 to 5,745 s each on 4 vCPUs (AMD EPYC).", "r²SCAN relaxation, 128 runs (169 atoms): 101 to 1,097 s each on 16 vCPUs (AMD EPYC, Intel Xeon).", "HSE06 single point, 4 runs (169 atoms): 649 to 826 s each on 16 vCPUs (AMD EPYC, Intel Xeon)."]}